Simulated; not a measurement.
{"material": "amorphous SiO₂/largely crystalline HfO₂ with an oxide layer of 75% Ag and 25% Be", "family": "dipole layers between amorphous silica and largely crystalline hafnia", "design": {"dopant": "Be", "codopant": "Ag", "share": 75}, "added_cations_1e14_per_cm2": {"Ag": 5.44, "Be": 1.81}, "method": "Learned potentials made this structure. NEP89 quenched the two films, and PET-MAD relaxed them, and then, with every mass set to 25 u, melted the middle of the stack at 5000 K, held it at 3200 K for 4.5 ps, cooled it to 1400 K in 9 ps and then to 100 K, and relaxed it. r²SCAN at 500 eV (PAW, Γ point, dipole correction) then relaxed it for up to 12 steps, towards 0.12 eV/Å. Atoms tagged 0 stayed where the potentials put them, and those tagged 2 moved as one body. The undoped stacks' and crystalline oxides' values were calculated beforehand in the DFT code, with the same PAW files. A threshold shift is the vacuum step of a blank, which is the same stack with a layer of HfO₂, less this stack's.", "check_against_measurements": "This method missed its check: for six elements, differences between mean shifts were 0.32 V off, where 0.25 was allowed and predicting no change gives 0.44. That supports a large change's direction, and not its size. The other quantities are unchecked. No measured shift was compared for Ag. No measured shift was compared for Be.", "limits": "There is no silicon channel, gate metal or fixed charge, and the layer was put at the interface by hand. The potentials have no explicit long-range electrostatics. PET-MAD's energies favour large dipoles more than r²SCAN's do, so it probably exaggerates differences between layers. The slab's free faces can set its gap. The melt's height is fixed by an assumed volume for each oxide, which the added thickness mostly repeats.", "note": "This is one small glass. Its step scatters from glass to glass by 0.6 to 1.2 V, depending on the layer, so only the mean of many is a prediction. A state's shares are as the DFT code divides it among the atoms, and another division would give other shares.", "zero_of_the_shifts": "The blank only adds HfO₂ to HfO₂, which should shift nothing, yet its vacuum step lies 0.26 ± 0.05 V from that of the stack with no layer, for an unknown cause. So the zero of these shifts is unsure by about that much, and those from the blank were mostly more negative than the measured ones.", "threshold_shift_of_all_cells_V": {"mean": -0.872, "standard_error": 0.078, "cells": 122, "mean_from_the_stack_with_no_layer": -0.612}, "r2SCAN": {"vacuum_step_hafnia_less_silica_eV": 0.496, "slab_gap_eV": 2.101, "highest_filled_state_shares": {"O": 0.47, "Si": 0.0, "Hf": 0.03, "Ag": 0.49, "Be": 0.0}, "lowest_empty_state_shares": {"O": 0.5, "Si": 0.11, "Hf": 0.03, "Ag": 0.35, "Be": 0.0}, "threshold_shift_V": -2.016, "largest_force_left_eV_per_angstrom": 0.169, "dopants": {"Ag": {"effective_coordination_number": 3.89, "oxygen_bond_angstrom": 2.391, "share_of_its_oxygens_on_Si": 0.57, "share_of_its_oxygens_on_Hf": 0.62}, "Be": {"effective_coordination_number": 3.21, "oxygen_bond_angstrom": 1.584, "share_of_its_oxygens_on_Si": 0.71, "share_of_its_oxygens_on_Hf": 0.29}}, "Si_O_Si_bridges": 41, "oxygens_on_one_Si": 13, "O_O_bonds": 0}, "structure_from_the_learned_potentials": {"cell_angstrom": [10.5, 10.5, 28.0], "elements": "O Si O Si O O O Si O O Si Si O O Si Si O Si O Si O O O O O O Si O O Si Si O Si O O O O O O O O O Si O Si Si Si Si O O O O O O O O Si Si O O O O Si Si O O Si O O O O Si O O Hf O Hf O O O O O O O Hf Hf O Hf O O O O O O O O O O O Hf O Hf O O O Hf Hf O Hf O Hf O O O O Hf O O O O O Hf Hf Hf O Hf O Hf O O O O O Hf Hf O Hf Hf Hf O Hf O Hf O Ag Ag Ag Ag O O O Ag O Be Ag Be O", "tags": "1001101011100111000101100011100111001000000110010111100010001011001111101211211111111112221221112222222121112221222121212221111122212112222111221111111111111", "positions_angstrom": [[5.24, 4.138, 14.181], [8.084, 5.656, 6.506], [2.458, 1.23, 7.702], [1.433, 2.893, 13.546], [4.122, 6.262, 9.872], [4.621, 7.228, 5.411], [1.974, 2.979, 9.818], [8.967, 0.831, 7.09], [6.178, 7.723, 10.153], [6.414, 7.04, 12.484], [4.11, 4.18, 12.988], [7.81, 8.662, 6.708], [7.625, 8.585, 8.341], [8.371, 6.399, 10.592], [3.369, 6.746, 11.238], [6.627, 9.137, 9.458], [8.011, 5.58, 8.134], [2.859, 3.557, 5.673], [8.404, 7.239, 6.179], [10.266, 4.842, 15.291], [5.014, 1.647, 7.149], [8.77, 4.77, 14.594], [0.479, 3.386, 14.866], [6.356, 9.006, 6.076], [0.539, 3.223, 7.871], [4.599, 8.04, 7.874], [5.998, 3.09, 10.976], [9.833, 4.296, 10.118], [3.968, 8.05, 11.998], [5.016, 5.669, 5.825], [3.93, 6.607, 8.301], [7.452, 10.103, 10.516], [1.255, 7.342, 9.165], [3.681, 5.587, 12.302], [9.648, 1.973, 6.142], [4.716, 5.544, 7.403], [0.247, 0.213, 10.941], [10.43, 6.488, 8.858], [6.643, 5.344, 5.741], [5.637, 10.237, 8.664], [2.336, 6.854, 8.058], [2.965, 3.714, 7.285], [6.07, 1.26, 8.296], [6.479, 4.725, 10.935], [5.34, 8.335, 12.855], [10.417, 3.417, 6.352], [4.815, 8.59, 6.345], [8.76, 10.249, 14.655], [9.85, 0.458, 8.385], [1.929, 1.406, 13.835], [9.652, 1.083, 14.762], [2.776, 3.768, 13.751], [1.852, 7.094, 10.688], [3.967, 4.629, 5.078], [7.546, 1.38, 7.649], [0.984, 8.976, 8.95], [7.032, 0.234, 11.972], [3.644, 0.997, 6.56], [3.87, 9.921, 6.13], [9.304, 4.615, 6.121], [4.605, 3.178, 11.792], [1.226, 3.705, 5.37], [9.171, 5.578, 9.372], [6.785, 6.41, 10.99], [8.76, 9.914, 6.303], [3.258, 1.998, 5.314], [0.218, 10.253, 9.489], [5.714, 9.851, 12.337], [5.932, 2.375, 9.516], [10.03, 4.924, 16.899], [0.668, 3.26, 12.175], [2.073, 2.758, 8.237], [4.782, 0.966, 15.235], [3.121, 9.097, 21.1], [8.273, 4.008, 17.601], [0.569, 6.132, 14.75], [1.369, 7.983, 21.386], [1.314, 7.722, 19.33], [8.282, 0.3, 18.772], [4.266, 5.211, 18.495], [3.511, 2.996, 16.782], [8.257, 7.946, 19.243], [1.39, 2.463, 19.239], [8.524, 5.428, 18.993], [0.89, 7.829, 15.781], [3.074, 6.812, 18.679], [6.88, 1.912, 11.852], [10.12, 0.07, 22.488], [8.368, 4.167, 22.914], [4.867, 4.167, 22.922], [9.958, 7.542, 17.214], [8.371, 1.362, 22.863], [1.371, 9.421, 22.912], [4.881, 7.704, 19.23], [3.596, 9.706, 16.806], [1.648, 5.18, 18.77], [10.119, 9.097, 21.099], [8.368, 9.419, 22.914], [4.869, 6.61, 22.865], [3.121, 5.317, 22.49], [10.116, 1.32, 20.904], [3.121, 0.066, 22.491], [1.366, 6.611, 22.857], [8.321, 2.76, 19.244], [1.365, 1.363, 22.861], [10.222, 1.329, 18.574], [10.407, 6.271, 18.766], [1.216, 1.332, 16.606], [6.619, 0.068, 22.491], [3.122, 3.847, 21.1], [8.368, 2.732, 21.388], [9.55, 8.837, 14.794], [6.615, 3.848, 21.101], [3.121, 1.32, 20.908], [4.87, 9.418, 22.918], [2.587, 0.456, 15.572], [6.614, 6.571, 20.909], [6.703, 8.111, 17.152], [6.617, 9.099, 21.098], [5.698, 0.056, 17.99], [10.119, 6.57, 20.904], [8.368, 7.983, 21.388], [6.618, 5.316, 22.492], [5.531, 9.607, 16.282], [4.82, 2.577, 19.299], [8.631, 9.169, 17.662], [6.776, 5.343, 17.15], [5.135, 2.819, 15.788], [1.372, 4.169, 22.914], [3.12, 6.57, 20.907], [4.873, 1.361, 22.867], [9.496, 2.395, 17.023], [8.37, 6.608, 22.858], [3.101, 3.601, 18.649], [6.654, 6.7, 18.68], [10.12, 3.845, 21.099], [4.869, 7.98, 21.389], [1.371, 2.732, 21.387], [10.12, 5.317, 22.487], [2.389, 7.175, 16.834], [6.607, 1.513, 18.828], [1.778, 9.312, 14.779], [4.868, 2.73, 21.391], [6.618, 1.322, 20.907], [8.27, 7.019, 14.412], [8.23, 2.669, 13.843], [5.733, 6.279, 15.427], [9.296, 4.81, 12.381], [8.082, 10.422, 13.143], [7.629, 10.173, 15.849], [10.436, 10.023, 17.826], [0.975, 9.905, 12.801], [5.302, 8.357, 14.461], [0.705, 3.446, 10.613], [3.286, 0.018, 18.943], [10.455, 1.93, 15.859], [6.668, 2.654, 17.034]]}, "structure_after_r2SCAN": {"cell_angstrom": [10.5, 10.5, 28.0], "elements": "O Si O Si O O O Si O O Si Si O O Si Si O Si O Si O O O O O O Si O O Si Si O Si O O O O O O O O O Si O Si Si Si Si O O O O O O O O Si Si O O O O Si Si O O Si O O O O Si O O Hf O Hf O O O O O O O Hf Hf O Hf O O O O O O O O O O O Hf O Hf O O O Hf Hf O Hf O Hf O O O O Hf O O O O O Hf Hf Hf O Hf O Hf O O O O O Hf Hf O Hf Hf Hf O Hf O Hf O Ag Ag Ag Ag O O O Ag O Be Ag Be O", "tags": "1001101011100111000101100011100111001000000110010111100010001011001111101211211111111112221221112222222121112221222121212221111122212112222111221111111111111", "positions_angstrom": [[5.138, 4.132, 14.065], [8.084, 5.656, 6.506], [2.458, 1.23, 7.702], [1.319, 2.919, 13.413], [4.101, 6.234, 9.855], [4.621, 7.228, 5.411], [1.961, 2.982, 9.807], [8.967, 0.831, 7.09], [6.159, 7.702, 10.096], [6.334, 7.044, 12.432], [4.019, 4.183, 12.885], [7.81, 8.662, 6.708], [7.625, 8.585, 8.341], [8.351, 6.406, 10.584], [3.318, 6.751, 11.194], [6.609, 9.126, 9.442], [8.011, 5.58, 8.134], [2.859, 3.557, 5.673], [8.404, 7.239, 6.179], [10.093, 4.862, 15.11], [5.014, 1.647, 7.149], [8.572, 4.767, 14.501], [0.338, 3.417, 14.687], [6.356, 9.006, 6.076], [0.539, 3.223, 7.871], [4.599, 8.04, 7.874], [5.956, 3.093, 10.945], [9.783, 4.271, 10.026], [3.906, 8.078, 11.873], [5.016, 5.669, 5.825], [3.93, 6.607, 8.301], [7.438, 10.118, 10.441], [1.244, 7.341, 9.152], [3.615, 5.618, 12.273], [9.648, 1.973, 6.142], [4.716, 5.544, 7.403], [0.125, 0.208, 10.932], [10.43, 6.488, 8.858], [6.643, 5.344, 5.741], [5.637, 10.237, 8.664], [2.336, 6.854, 8.058], [2.965, 3.714, 7.285], [6.07, 1.26, 8.296], [6.465, 4.718, 10.907], [5.255, 8.33, 12.766], [10.417, 3.417, 6.352], [4.815, 8.59, 6.345], [8.573, 10.31, 14.52], [9.85, 0.458, 8.385], [1.82, 1.436, 13.685], [9.461, 1.148, 14.469], [2.673, 3.784, 13.633], [1.802, 7.062, 10.663], [3.967, 4.629, 5.078], [7.546, 1.38, 7.649], [0.984, 8.976, 8.95], [6.977, 0.206, 11.895], [3.644, 0.997, 6.56], [3.87, 9.921, 6.13], [9.304, 4.615, 6.121], [4.523, 3.208, 11.673], [1.226, 3.705, 5.37], [9.152, 5.596, 9.369], [6.762, 6.409, 10.975], [8.76, 9.914, 6.303], [3.258, 1.998, 5.314], [0.16, 10.214, 9.499], [5.649, 9.836, 12.232], [5.926, 2.394, 9.477], [9.904, 4.865, 16.718], [0.574, 3.296, 12.049], [2.073, 2.758, 8.237], [4.659, 0.964, 14.99], [2.939, 9.033, 20.769], [8.052, 3.984, 17.304], [0.359, 6.153, 14.524], [1.186, 7.919, 21.055], [1.162, 7.622, 18.981], [8.127, 0.27, 18.338], [3.955, 5.052, 17.799], [3.172, 2.63, 16.493], [8.113, 7.935, 18.912], [1.181, 2.405, 18.922], [8.298, 5.393, 18.701], [0.748, 7.829, 15.582], [2.893, 6.682, 18.36], [6.784, 1.882, 11.821], [9.937, 0.006, 22.158], [8.186, 4.103, 22.584], [4.684, 4.103, 22.591], [9.861, 7.418, 16.993], [8.188, 1.298, 22.533], [1.189, 9.357, 22.582], [4.713, 7.535, 18.875], [3.406, 9.725, 16.568], [1.484, 5.076, 18.543], [9.936, 9.033, 20.768], [8.185, 9.355, 22.584], [4.686, 6.546, 22.534], [2.938, 5.253, 22.16], [9.934, 1.256, 20.573], [2.939, 0.002, 22.16], [1.184, 6.547, 22.527], [8.118, 2.723, 18.935], [1.182, 1.299, 22.53], [10.039, 1.273, 18.239], [10.243, 6.147, 18.519], [0.884, 1.294, 16.401], [6.437, 0.004, 22.16], [2.939, 3.783, 20.769], [8.185, 2.668, 21.058], [9.304, 8.95, 15.044], [6.433, 3.784, 20.77], [2.938, 1.256, 20.578], [4.687, 9.354, 22.587], [2.407, 0.556, 15.462], [6.431, 6.507, 20.578], [6.612, 8.102, 16.784], [6.434, 9.035, 20.768], [5.494, -0.079, 17.838], [9.936, 6.506, 20.574], [8.185, 7.919, 21.058], [6.435, 5.252, 22.162], [5.37, 9.648, 16.039], [4.64, 2.552, 18.964], [8.57, 9.102, 17.297], [6.564, 5.346, 16.827], [4.898, 2.792, 15.606], [1.189, 4.105, 22.584], [2.938, 6.506, 20.576], [4.69, 1.297, 22.536], [9.235, 2.388, 16.711], [8.188, 6.544, 22.528], [2.878, 3.448, 18.336], [6.56, 6.702, 18.357], [9.938, 3.781, 20.768], [4.686, 7.916, 21.059], [1.188, 2.668, 21.056], [9.938, 5.253, 22.157], [2.35, 7.087, 16.454], [6.45, 1.429, 18.518], [1.586, 9.369, 14.645], [4.686, 2.666, 21.06], [6.435, 1.258, 20.576], [7.57, 6.858, 14.953], [7.843, 2.693, 13.93], [4.601, 6.241, 15.707], [9.116, 4.646, 12.323], [8.066, 10.234, 12.955], [7.324, 10.373, 15.566], [10.353, 9.91, 17.67], [0.787, 9.888, 12.755], [5.082, 8.332, 14.348], [0.643, 3.471, 10.523], [3.063, -0.038, 18.667], [10.224, 1.965, 15.591], [6.453, 2.619, 16.767]]}, "run_times": ["melt and quench of 2 cells with the learned potential PET-MAD, 64 runs (157 atoms): 2,013 to 5,368 s each on 4 vCPUs (AMD EPYC, Intel Xeon).", "r²SCAN relaxation, 124 runs (157 atoms): 107 to 749 s each on 16 vCPUs (AMD EPYC, Intel Xeon).", "HSE06 single point, 4 runs (157 atoms): 592 to 692 s each on 16 vCPUs (AMD EPYC)."]}